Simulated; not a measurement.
{"formula": "BaW2TeO9", "space_group": "P2_1", "property": "point defect", "of": {"defect": "Te on Ba's site"}, "method": {"name": "DD-RSH-CAM supercell at one k-point, with the atoms held where r²SCAN left them after a search in PBEsol, and corrected for its size", "program": "VASP 6.6.1, with our DFT code for the band gap and the permittivities, and pydefect 0.10.1 for the correction"}, "notes": ["Charges from +4 to −2 were calculated, in a supercell of 104 atoms whose images lie 11.6 Å apart. There, at one mean-value k-point, away from Γ, VASP relaxed 30 defect structures with PBEsol, and then, with r²SCAN, the best at each charge that the defect held. A relaxation stops, often at its first step in the second functional, once it is predicted to gain under 4 meV more in the first or 8 meV in the second, and that gain is counted. One that runs out of steps may have up to 50 meV left. The size correction (after Kumagai and Oba) uses a static permittivity of 13 to 23 by axis.", "Only the nearest neighbours are listed, so longer bonds may be left out.", "The remaining notes are on the crystal's structure and ground state.", "A real form can lie above another if it is made at high pressure or temperature. DFT can also misrank two forms, as r²SCAN puts rutile above anatase, and hcp Co above bcc.", "In a wide-gap oxide of Ti, V, Nb, Ta, Mo or W, the gap in r²SCAN is typically 0 to 15% below the measured edge of absorption, by our tests."], "caution": "Some of these results are doubtful; see the notes after them.", "structure": {"cell": {"a": 5.518, "b": 7.471, "c": 8.914, "beta": 90.38}, "sites": [["Ba", "2a", 0.2339, 0, 0.4372], ["W", "2a", 0.2797, 0.5201, 0.2638], ["W", "2a", 0.2777, 0.6985, 0.8243], ["Te", "2a", 0.1231, 0.2588, 0.9134], ["O", "2a", 0.0117, 0.144, 0.7037], ["O", "2a", 0.0399, 0.4813, 0.8289], ["O", "2a", 0.0494, 0.3413, 0.1254], ["O", "2a", 0.2074, 0.6779, 0.0564], ["O", "2a", 0.2123, 0.7195, 0.6314], ["O", "2a", 0.2692, 0.3719, 0.416], ["O", "2a", 0.4668, 0.9047, 0.8562], ["O", "2a", 0.4826, 0.0463, 0.1712], ["O", "2a", 0.478, 0.6844, 0.3334]], "relaxed_in": "r²SCAN", "starting_structure": "a measured one from the Crystallography Open Database"}, "values": {"host_band_gap_eV": 5.77, "stable_charges": null, "transition_levels": [{"charges": "+4/+2", "above_valence_band_eV": 1.57, "below_conduction_band_eV": 4.2}, {"charges": "+2/+1", "above_valence_band_eV": 3.18, "below_conduction_band_eV": 2.59}, {"charges": "+1/0", "above_valence_band_eV": 4.16, "below_conduction_band_eV": 1.61}, {"charges": "0/-1", "above_valence_band_eV": null, "below_conduction_band_eV": null}, {"charges": "-1/-2", "above_valence_band_eV": null, "below_conduction_band_eV": null}]}, "ground_state": {"method": "r²SCAN", "program": "our DFT code", "energy_above_hull_meV_per_atom": 8, "magnetic_order": "none"}, "notes_on_the_results": {"notes": ["VASP then ran DD-RSH-CAM on seven of the defect's structures and on the perfect cell, with the atoms held. Those are the states that were stable in r²SCAN or might become so, and the hybrid hasn't tested any other charge. The valence-band top is the perfect cell's highest level, moved by r²SCAN's step from its k-point to the true top, and the gap of 5.8 eV is DD-RSH-CAM's by our DFT code. These values leave out spin–orbit coupling, which narrows the ground state's gap by 0.08 eV. DD-RSH-CAM's share of exact exchange falls from 100% at short range to 24% at long range, which is the inverse of the crystal's electronic permittivity, and is half way between at 0.3 Å. Where a band edge is made of d levels whose shell isn't full, DD-RSH-CAM's gap can be far too wide: by 1 to 3 eV in the monoxides from MnO to NiO (Liu et al., 2020, J. Phys.: Condens. Matter 32, 015502). In our tests it is 0.7 eV too wide in TiO₂, whose shell is empty, and in LiCoO₂, whose cobalt has no moment, it is 6.5 eV where HSE06 gives 4.2.", "The study in r²SCAN has these doubts. At a charge of −1, but for the move of the conduction-band bottom to HSE06's, electrons are bound hardly more deeply than in the perfect crystal, if at all, and may lie on the host. So that charge isn't counted. Whether a charge more negative than 0 is stable isn't known, since that turns on an energy that this method can't give. The hybrid ran only on its structures, so a level beside a charge of −1 isn't settled here either.", "As the Fermi level rises through the gap, the defect's charge seems to go from +4 to +2, then +1, then 0, then −1, then −2. (+4/+2) lies 1.57 eV above the valence-band top and 4.20 eV below the conduction-band bottom. It takes more than one electron at once (negative U), and there the charge +3 lies 0.39 eV higher. (+2/+1) lies 3.18 eV above the valence-band top and 2.59 eV below the conduction-band bottom. (+1/0) lies 4.16 eV above the valence-band top and 1.61 eV below the conduction-band bottom. (0/−1) isn't settled, and came out 4.31 eV above the valence-band top and 1.46 eV below the conduction-band bottom. (−1/−2) isn't settled, and came out 5.37 eV above the valence-band top and 0.40 eV below the conduction-band bottom.", "Counting from the valence-band top, the study from r²SCAN's energies, in HSE06's gap of 4.6 eV, has (+4/+2) at 0.75 eV; (+2/+1) at 2.87 eV; (+1/0) at 2.88 eV; (0/−1) at 3.77 eV; (−1/−2) at 4.16 eV. That puts (+4/+2) 3.86 eV, (+2/+1) 1.74 eV, (+1/0) 1.73 eV, (0/−1) 0.84 eV and (−1/−2) 0.45 eV below HSE06's conduction-band bottom. Not all of that study's levels are settled.", "At a charge of +4, it has 5 O at 1.91 to 2.83 Å, where Ba had 11 O at 2.72 to 3.23 Å (of which 7 O are now 3.53 to 4.72 Å away), and lies 1.3 Å off the site, and one O atom has moved 1.3 Å off its site. At a charge of +2, it has 5 O at 1.90 to 2.84 Å, where Ba had 11 O at 2.72 to 3.23 Å (of which 7 O are now 3.08 to 4.59 Å away), and lies 1.3 Å off the site, and one Te atom has moved 0.9 Å towards the defect's site. At a charge of +1, with one unpaired electron and 77% of the atoms' spin on one W, it has 5 O at 1.91 to 2.96 Å, where Ba had 11 O at 2.72 to 3.23 Å (of which 7 O are now 3.18 to 4.62 Å away), and lies 1.4 Å off the site, and one Te atom has moved 0.9 Å towards the defect's site. At a charge of 0, it has 5 O at 1.95 to 3.14 Å, where Ba had 11 O at 2.72 to 3.23 Å (of which 6 O are now 3.09 to 3.81 Å away), and lies 0.7 Å off the site. At a charge of −1, with one unpaired electron and 69% of the atoms' spin on one W, it has 5 O at 1.99 to 3.13 Å, where Ba had 11 O at 2.72 to 3.23 Å (of which 6 O are now 3.05 to 3.78 Å away), and lies 0.7 Å off the site.", "At a charge of −1, DD-RSH-CAM leaves a force of 2.1 eV/Å, net of any in the perfect cell, on an atom, so that state might gain up to some tenths of an eV by relaxing.", "Not every starting structure settled in the search for a distortion that traps an electron at a charge of +4, so a lower state at a charge of +3 may have been missed.", "In the study in r²SCAN, the last hole at a charge of +4 is bound hardly more deeply, if at all, than one that traps itself in the perfect crystal, which gains 0.71 eV with its self-interaction avoided. So it may belong or pass to the host, and that charge may not be stable.", "The remaining notes are on the crystal's structure and ground state.", "The crystal lies 8 meV per atom above another structure of this formula, in space group Pnma."], "on_the_method": {"known_error": "This sort of defect wasn't checked systematically, but donors' levels deeper than 0.1 eV were 0.4 eV from measured ones on average, and anion vacancies' 0.2 eV."}}, "run_times": {"this_property": ["Our DFT code, r²SCAN DFPT permittivity and Born charges with their ground state (26 atoms, 24 k-points, further k-points of its own for the field's response): 21 s on 16 vCPUs (AMD EPYC).", "Our DFT code, RPA@r²SCAN dielectric matrix at one q-point with its ground state (26 atoms, 2 k-points, 1,533 empty bands, 150 eV screening cutoff): 52 s on 16 vCPUs (AMD EPYC).", "Our DFT code, DD-RSH-CAM single point (26 atoms, 16 k-points): 2.1 min on 16 vCPUs (AMD EPYC).", "Our DFT code, DD-RSH-CAM's screened stand-in single point with band energies (26 atoms, 16 k-points, bands at 5 k-points): 3.6 min on 16 vCPUs (AMD EPYC).", "Our DFT code, HSE06 single point with band energies (26 atoms, 16 k-points, bands at 5 k-points): 3.2 min on 16 vCPUs (AMD EPYC).", "Our DFT code, r²SCAN single point with band energies (26 atoms, 48 k-points, bands at 4 k-points): 15 s on 16 vCPUs (AMD EPYC).", "Our DFT code, r²SCAN DFPT Γ-point phonons, permittivity and Born charges with their ground state (26 atoms, 24 k-points, further k-points of its own for the field's response): 88 s on 16 vCPUs (AMD EPYC).", "pydefect, finite-size charge corrections, 45 runs: 2 to 4 s each on 4 vCPUs (AMD EPYC), summing to 1.9 min.", "Its runs, timed or not, include those on the perfect crystal, and the semilocal search for the defect's structures."]}}